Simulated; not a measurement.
{"material": "amorphous SiO₂/largely crystalline HfO₂ with an oxide layer of 75% Al and 25% Po", "family": "dipole layers between amorphous silica and largely crystalline hafnia", "design": {"dopant": "Po", "codopant": "Al", "share": 75}, "added_cations_1e14_per_cm2": {"Al": 5.44, "Po": 1.81}, "method": "Learned potentials made this structure. NEP89 quenched the two films, and PET-MAD relaxed them, and then, with every mass set to 25 u, melted the middle of the stack at 5000 K, held it at 3200 K for 4.5 ps, cooled it to 1400 K in 9 ps and then to 100 K, and relaxed it. r²SCAN at 500 eV (PAW, Γ point, dipole correction) then relaxed it for up to 12 steps, towards 0.12 eV/Å. Atoms tagged 0 stayed where the potentials put them, and those tagged 2 moved as one body. The undoped stacks' and crystalline oxides' values were calculated beforehand in the DFT code, with the same PAW files. A threshold shift is the vacuum step of a blank, which is the same stack with a layer of HfO₂, less this stack's.", "check_against_measurements": "This method missed its check: for six elements, differences between mean shifts were 0.32 V off, where 0.25 was allowed and predicting no change gives 0.44. That supports a large change's direction, and not its size. The other quantities are unchecked. Measured with Al alone, in other stacks: +40 mV for each 10¹⁴/cm² (Suarez-Segovia et al., IEEE Electron Device Letters), and +0.12 V for 0.56 nm of its oxide (Zheng et al., IEEE Transactions on Electron Devices, 2022). No measured shift was compared for Po.", "limits": "There is no silicon channel, gate metal or fixed charge, and the layer was put at the interface by hand. The potentials have no explicit long-range electrostatics. PET-MAD's energies favour large dipoles more than r²SCAN's do, so it probably exaggerates differences between layers. The slab's free faces can set its gap. The melt's height is fixed by an assumed volume for each oxide, which the added thickness mostly repeats.", "note": "This is one small glass. Its step scatters from glass to glass by 0.6 to 1.2 V, depending on the layer, so only the mean of many is a prediction. A state's shares are as the DFT code divides it among the atoms, and another division would give other shares.", "zero_of_the_shifts": "The blank only adds HfO₂ to HfO₂, which should shift nothing, yet its vacuum step lies 0.26 ± 0.05 V from that of the stack with no layer, for an unknown cause. So the zero of these shifts is unsure by about that much, and those from the blank were mostly more negative than the measured ones.", "threshold_shift_of_all_cells_V": {"mean": -0.368, "standard_error": 0.079, "cells": 126, "mean_from_the_stack_with_no_layer": -0.106}, "r2SCAN": {"vacuum_step_hafnia_less_silica_eV": -1.537, "slab_gap_eV": 2.471, "highest_filled_state_shares": {"Si": 0.0, "O": 0.94, "Hf": 0.05, "Al": 0.0, "Po": 0.0}, "lowest_empty_state_shares": {"Si": 0.01, "O": 0.45, "Hf": 0.03, "Al": 0.0, "Po": 0.5}, "threshold_shift_V": 0.296, "largest_force_left_eV_per_angstrom": 0.504, "dopants": {"Al": {"effective_coordination_number": 4.14, "oxygen_bond_angstrom": 1.794, "share_of_its_oxygens_on_Si": 0.74, "share_of_its_oxygens_on_Hf": 0.26}, "Po": {"effective_coordination_number": 3.07, "oxygen_bond_angstrom": 2.052, "share_of_its_oxygens_on_Si": 0.2, "share_of_its_oxygens_on_Hf": 0.4}}, "Si_O_Si_bridges": 38, "oxygens_on_one_Si": 20, "O_O_bonds": 0}, "structure_from_the_learned_potentials": {"cell_angstrom": [10.5, 10.5, 29.0], "elements": "Si Si O O O O Si Si O Si Si Si O O Si O O O O O Si Si Si O Si Si O O Si Si O Si O O O O O Si Si O O O O O O O O O O O Si O Si O O O Si O O O Si O O O O O O O O Si Si O O O O O Hf Hf Hf O O O Hf O O O O O Hf O Hf O Hf O O O O Hf O O Hf O Hf Hf Hf O O Hf Hf O Hf O O O O O Hf O O O O O Hf Hf Hf O Hf O Hf O O O O O O Hf O O O O O Hf O Hf Al O O Al Po O Al O O Al O O O Al O Po O O Al O O", "tags": "111011101000100000101010100111110001000011100110010010100101111001100101112111111212122221212121122212221112112222121112212121122211112222221121111111111111111111111", "positions_angstrom": [[2.654, 1.689, 11.246], [8.21, 0.988, 9.458], [1.782, 5.662, 9.714], [2.651, 1.291, 7.396], [3.392, 8.764, 11.34], [5.711, 10.372, 11.879], [3.878, 7.934, 12.64], [8.625, 1.405, 6.287], [7.478, 6.138, 16.026], [2.862, 2.906, 7.327], [1.826, 6.92, 8.68], [10.411, 3.842, 6.237], [3.655, 8.675, 14.099], [6.499, 3.457, 7.56], [7.624, 4.631, 7.604], [4.256, 3.054, 6.405], [7.015, 5.874, 6.78], [8.949, 10.359, 5.864], [5.518, 7.847, 12.527], [7.37, 8.236, 5.739], [9.096, 0.003, 12.297], [3.783, 0.12, 7.434], [2.585, 4.306, 10.128], [3.461, 9.398, 6.403], [6.53, 8.987, 11.853], [7.291, 8.768, 8.945], [8.755, 1.414, 7.93], [0.213, 5.938, 12.985], [9.22, 5.292, 12.965], [7.779, 4.028, 10.516], [7.913, 2.438, 10.121], [1.714, 5.843, 13.651], [2.096, 7.242, 5.534], [6.136, 8.044, 8.055], [7.091, 1.838, 5.801], [5.766, 0.224, 17.709], [9.135, 4.276, 7.15], [0.604, 6.722, 6.021], [6.324, 7.329, 6.591], [3.176, 3.6, 8.785], [4.249, 1.956, 10.981], [2.775, 1.392, 12.891], [4.982, 2.891, 13.207], [7.843, 4.937, 9.168], [9.776, 2.42, 5.655], [7.109, 8.255, 10.483], [1.658, 8.368, 9.436], [1.421, 3.504, 6.82], [3.222, 7.095, 7.856], [8.957, 4.572, 11.546], [3.409, 7.758, 6.378], [8.639, 8.682, 7.986], [4.222, 3.771, 16.118], [4.869, 7.239, 5.869], [2.878, 6.654, 12.814], [10.0, 7.893, 5.756], [8.78, 8.806, 6.337], [2.026, 0.362, 10.555], [7.026, 10.352, 9.193], [6.411, 4.26, 11.234], [9.446, 1.019, 16.687], [2.004, 4.286, 13.771], [1.779, 3.024, 10.854], [5.224, 0.85, 7.209], [3.758, 9.966, 8.895], [1.276, 4.278, 17.915], [3.744, 4.744, 11.105], [0.204, 5.249, 5.4], [0.657, 6.54, 7.638], [2.71, 9.469, 10.048], [5.748, 2.313, 6.688], [9.103, 0.224, 10.652], [6.534, 4.367, 17.961], [6.064, 2.292, 19.896], [7.85, 2.451, 23.594], [6.091, 9.533, 19.963], [7.511, 6.114, 18.356], [5.11, 3.978, 19.418], [4.734, 7.585, 19.524], [3.563, 5.256, 16.134], [0.657, 1.843, 14.455], [2.6, 5.956, 23.588], [7.374, 9.391, 18.35], [10.292, 2.454, 23.537], [8.749, 1.421, 13.009], [7.852, 5.95, 23.589], [2.593, 9.455, 23.592], [10.245, 7.707, 21.58], [8.996, 7.703, 23.167], [6.941, 9.068, 15.943], [6.41, 9.451, 22.067], [0.937, 2.406, 19.878], [8.997, 0.7, 23.169], [0.859, 6.001, 19.948], [7.523, 4.198, 21.778], [3.644, 5.975, 18.995], [6.123, 7.692, 18.132], [3.744, 0.702, 23.167], [4.996, 0.701, 21.582], [7.525, 0.699, 21.781], [2.228, 2.47, 18.289], [4.996, 7.7, 21.58], [3.744, 7.704, 23.164], [3.746, 4.203, 23.169], [9.788, 0.935, 19.557], [9.602, 10.386, 15.578], [0.318, 1.214, 17.627], [1.16, 5.956, 22.061], [7.618, 4.081, 16.176], [6.097, 5.888, 19.968], [6.41, 5.95, 22.066], [7.524, 7.702, 21.779], [4.996, 4.201, 21.584], [10.247, 0.702, 21.581], [0.886, 9.552, 19.707], [10.293, 5.955, 23.534], [2.306, 6.018, 17.513], [3.565, 9.222, 19.388], [3.549, 2.413, 19.82], [2.274, 7.706, 21.773], [2.275, 0.705, 21.776], [0.94, 7.609, 17.894], [6.409, 2.448, 22.067], [2.047, 9.407, 18.003], [1.157, 9.456, 22.062], [8.687, 7.83, 17.843], [4.682, 0.683, 19.452], [10.288, 9.456, 23.536], [1.16, 2.454, 22.064], [2.599, 2.455, 23.593], [8.832, 9.504, 19.771], [8.863, 6.047, 19.804], [3.214, 8.004, 16.945], [3.173, 2.618, 15.617], [5.035, 9.451, 23.535], [8.997, 4.199, 23.164], [5.041, 2.451, 23.541], [5.042, 5.955, 23.54], [7.845, 9.451, 23.6], [2.275, 4.204, 21.778], [4.077, 3.406, 17.737], [10.097, 4.334, 19.365], [10.246, 4.2, 21.579], [10.109, 7.726, 19.459], [0.535, 0.012, 14.537], [5.531, 0.702, 14.435], [7.941, 9.326, 12.704], [9.483, 2.435, 14.176], [8.349, 7.713, 15.068], [10.476, 9.95, 12.979], [2.484, 8.186, 15.312], [8.833, 2.339, 15.906], [8.996, 4.71, 17.623], [4.936, 1.215, 12.763], [8.428, 0.601, 17.859], [3.08, 0.671, 17.922], [8.179, 6.502, 13.379], [2.284, 2.624, 14.114], [9.002, 4.152, 14.176], [5.047, 9.966, 15.835], [8.951, 2.668, 19.629], [1.587, 6.703, 15.076], [4.909, 3.616, 11.66], [1.644, 9.685, 15.666], [5.765, 3.669, 15.65]]}, "structure_after_r2SCAN": {"cell_angstrom": [10.5, 10.5, 29.0], "elements": "Si Si O O O O Si Si O Si Si Si O O Si O O O O O Si Si Si O Si Si O O Si Si O Si O O O O O Si Si O O O O O O O O O O O Si O Si O O O Si O O O Si O O O O O O O O Si Si O O O O O Hf Hf Hf O O O Hf O O O O O Hf O Hf O Hf O O O O Hf O O Hf O Hf Hf Hf O O Hf Hf O Hf O O O O O Hf O O O O O Hf Hf Hf O Hf O Hf O O O O O O Hf O O O O O Hf O Hf Al O O Al Po O Al O O Al O O O Al O Po O O Al O O", "tags": "111011101000100000101010100111110001000011100110010010100101111001100101112111111212122221212121122212221112112222121112212121122211112222221121111111111111111111111", "positions_angstrom": [[2.724, 1.625, 11.165], [8.221, 0.983, 9.421], [1.792, 5.662, 9.721], [2.651, 1.291, 7.396], [3.531, 8.782, 11.22], [5.828, 10.4, 11.892], [4.069, 7.963, 12.499], [8.625, 1.405, 6.287], [7.864, 6.256, 15.682], [2.862, 2.906, 7.327], [1.826, 6.92, 8.68], [10.411, 3.842, 6.237], [3.818, 8.764, 13.896], [6.499, 3.457, 7.56], [7.624, 4.631, 7.604], [4.256, 3.054, 6.405], [7.015, 5.874, 6.78], [8.949, 10.359, 5.864], [5.706, 7.874, 12.464], [7.37, 8.236, 5.739], [9.304, 0.065, 12.148], [3.783, 0.12, 7.434], [2.625, 4.325, 10.113], [3.461, 9.398, 6.403], [6.698, 9.046, 11.824], [7.291, 8.768, 8.945], [8.755, 1.414, 7.93], [0.442, 6.029, 12.616], [9.44, 5.424, 12.693], [7.805, 3.997, 10.502], [7.897, 2.42, 10.09], [1.868, 5.923, 13.429], [2.096, 7.242, 5.534], [6.136, 8.044, 8.055], [7.091, 1.838, 5.801], [6.133, 0.268, 17.274], [9.135, 4.276, 7.15], [0.604, 6.722, 6.021], [6.324, 7.329, 6.591], [3.176, 3.6, 8.785], [4.332, 1.929, 10.929], [2.878, 1.15, 12.779], [4.49, 2.938, 13.18], [7.843, 4.937, 9.168], [9.776, 2.42, 5.655], [7.236, 8.261, 10.476], [1.636, 8.356, 9.445], [1.421, 3.504, 6.82], [3.222, 7.095, 7.856], [9.067, 4.596, 11.365], [3.409, 7.758, 6.378], [8.639, 8.682, 7.986], [4.477, 4.029, 15.788], [4.869, 7.239, 5.869], [3.123, 6.659, 12.669], [10.0, 7.893, 5.756], [8.78, 8.806, 6.337], [2.024, 0.359, 10.457], [7.026, 10.352, 9.193], [6.511, 4.104, 11.405], [9.797, 1.121, 16.316], [2.108, 4.375, 13.613], [1.895, 3.021, 10.91], [5.224, 0.85, 7.209], [3.758, 9.966, 8.895], [1.586, 4.369, 17.523], [3.859, 4.779, 10.981], [0.204, 5.249, 5.4], [0.657, 6.54, 7.638], [2.711, 9.449, 10.003], [5.748, 2.313, 6.688], [9.213, 0.234, 10.512], [6.901, 4.476, 17.571], [6.464, 2.397, 19.47], [8.258, 2.562, 23.172], [6.496, 9.625, 19.553], [7.891, 6.219, 17.951], [5.515, 4.098, 19.041], [5.136, 7.741, 19.118], [3.781, 5.495, 15.819], [0.991, 1.978, 14.176], [3.009, 6.067, 23.165], [7.772, 9.506, 17.958], [10.7, 2.565, 23.115], [9.044, 1.523, 12.811], [8.26, 6.061, 23.167], [3.002, 9.566, 23.169], [10.654, 7.818, 21.158], [9.405, 7.814, 22.744], [7.418, 9.155, 15.457], [6.818, 9.562, 21.644], [1.332, 2.496, 19.436], [9.406, 0.811, 22.747], [1.308, 6.12, 19.45], [7.931, 4.309, 21.355], [4.027, 6.125, 18.708], [6.49, 7.826, 17.673], [4.152, 0.813, 22.745], [5.404, 0.812, 21.16], [7.933, 0.81, 21.358], [2.645, 2.6, 17.789], [5.405, 7.811, 21.158], [4.152, 7.815, 22.742], [4.155, 4.314, 22.746], [10.187, 1.064, 19.164], [9.945, 10.469, 15.231], [0.688, 1.302, 17.225], [1.569, 6.067, 21.638], [7.922, 4.187, 15.788], [6.508, 6.034, 19.548], [6.818, 6.061, 21.643], [7.932, 7.813, 21.356], [5.404, 4.312, 21.162], [10.656, 0.813, 21.159], [1.268, 9.68, 19.338], [10.701, 6.066, 23.112], [2.569, 6.149, 17.366], [3.959, 9.367, 19.002], [3.948, 2.509, 19.378], [2.682, 7.817, 21.35], [2.684, 0.816, 21.353], [1.265, 7.786, 17.5], [6.818, 2.559, 21.645], [2.4, 9.59, 17.644], [1.566, 9.566, 21.639], [9.067, 7.943, 17.419], [5.066, 0.808, 19.043], [10.696, 9.566, 23.114], [1.569, 2.565, 21.641], [3.007, 2.566, 23.17], [9.22, 9.593, 19.378], [9.274, 6.158, 19.384], [3.527, 8.123, 16.634], [3.322, 2.851, 15.528], [5.443, 9.562, 23.112], [9.406, 4.31, 22.742], [5.449, 2.562, 23.118], [5.451, 6.066, 23.118], [8.254, 9.562, 23.177], [2.683, 4.315, 21.355], [4.434, 3.681, 17.406], [10.466, 4.411, 18.941], [10.655, 4.311, 21.156], [10.465, 7.856, 19.057], [0.916, 0.163, 14.201], [5.463, 0.821, 14.387], [8.129, 9.43, 12.619], [9.854, 2.595, 13.882], [8.843, 7.813, 14.808], [10.712, 9.985, 12.732], [2.642, 8.247, 15.076], [9.145, 2.437, 15.572], [9.338, 4.788, 17.224], [4.865, 1.148, 12.719], [8.788, 0.726, 17.504], [3.494, 0.785, 17.49], [8.47, 6.673, 13.116], [2.731, 2.76, 13.856], [9.288, 4.296, 13.923], [5.405, 9.797, 15.558], [9.322, 2.779, 19.253], [1.629, 6.854, 14.787], [4.908, 3.612, 11.619], [1.939, 9.818, 15.408], [6.009, 3.913, 15.244]]}, "run_times": ["melt and quench of 2 cells with the learned potential PET-MAD, 64 runs (165 atoms): 3,810 to 7,407 s each on 4 vCPUs (AMD EPYC).", "r²SCAN relaxation, 127 runs (165 atoms): 298 to 1,766 s each on 16 vCPUs (AMD EPYC, Intel Xeon).", "HSE06 single point, 4 runs (165 atoms): 636 to 881 s each on 16 vCPUs (AMD EPYC, Intel Xeon)."]}